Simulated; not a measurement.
{"material": "amorphous SiO₂/largely crystalline HfO₂ with an oxide layer of 75% W and 25% Nb", "family": "dipole layers between amorphous silica and largely crystalline hafnia", "design": {"dopant": "W", "codopant": "Nb", "share": 25}, "added_cations_1e14_per_cm2": {"Nb": 1.81, "W": 5.44}, "method": "Learned potentials made this structure. NEP89 quenched the two films, and PET-MAD relaxed them, and then, with every mass set to 25 u, melted the middle of the stack at 5000 K, held it at 3200 K for 4.5 ps, cooled it to 1400 K in 9 ps and then to 100 K, and relaxed it. r²SCAN at 500 eV (PAW, Γ point, dipole correction) then relaxed it for up to 12 steps, towards 0.12 eV/Å. Atoms tagged 0 stayed where the potentials put them, and those tagged 2 moved as one body. The undoped stacks' and crystalline oxides' values were calculated beforehand in the DFT code, with the same PAW files. A threshold shift is the vacuum step of a blank, which is the same stack with a layer of HfO₂, less this stack's.", "check_against_measurements": "This method missed its check: for six elements, differences between mean shifts were 0.32 V off, where 0.25 was allowed and predicting no change gives 0.44. That supports a large change's direction, and not its size. The other quantities are unchecked. No measured shift was compared for Nb. No measured shift was compared for W.", "limits": "There is no silicon channel, gate metal or fixed charge, and the layer was put at the interface by hand. The potentials have no explicit long-range electrostatics. PET-MAD's energies favour large dipoles more than r²SCAN's do, so it probably exaggerates differences between layers. The slab's free faces can set its gap. The melt's height is fixed by an assumed volume for each oxide, which the added thickness mostly repeats.", "note": "This is one small glass. Its step scatters from glass to glass by 0.6 to 1.2 V, depending on the layer, so only the mean of many is a prediction. A state's shares are as the DFT code divides it among the atoms, and another division would give other shares.", "zero_of_the_shifts": "The blank only adds HfO₂ to HfO₂, which should shift nothing, yet its vacuum step lies 0.26 ± 0.05 V from that of the stack with no layer, for an unknown cause. So the zero of these shifts is unsure by about that much, and those from the blank were mostly more negative than the measured ones. This layer's mean shift is negative from the blank and positive from the stack with no layer, so the calculation doesn't show which way it moves a threshold.", "threshold_shift_of_all_cells_V": {"mean": -0.154, "standard_error": 0.077, "cells": 127, "mean_from_the_stack_with_no_layer": 0.11}, "r2SCAN": {"vacuum_step_hafnia_less_silica_eV": -0.254, "slab_gap_eV": 3.248, "highest_filled_state_shares": {"O": 0.95, "Si": 0.0, "Hf": 0.05, "Nb": 0.0, "W": 0.0}, "lowest_empty_state_shares": {"O": 0.37, "Si": 0.01, "Hf": 0.02, "Nb": 0.21, "W": 0.39}, "threshold_shift_V": -1.161, "largest_force_left_eV_per_angstrom": 0.118, "dopants": {"Nb": {"effective_coordination_number": 5.22, "oxygen_bond_angstrom": 1.96, "share_of_its_oxygens_on_Si": 0.2, "share_of_its_oxygens_on_Hf": 0.4}, "W": {"effective_coordination_number": 4.2, "oxygen_bond_angstrom": 1.806, "share_of_its_oxygens_on_Si": 0.13, "share_of_its_oxygens_on_Hf": 0.3}}, "Si_O_Si_bridges": 45, "oxygens_on_one_Si": 5, "O_O_bonds": 0}, "structure_from_the_learned_potentials": {"cell_angstrom": [10.5, 10.5, 30.0], "elements": "O O O O O Si Si O Si Si Si O Si Si O O O Si O Si Si O O Si Si Si O O O O O Si O O O O O O O O Si O O O Si O O O O O O O O Si O O O Si Si O Si Si Si O Si O Si O O O O O Hf O O O Hf O Hf O O O O O O O Hf O O O Hf Hf O O O O Hf O O O O O O Hf Hf O Hf O Hf O O Hf O O Hf Hf O O Hf O Hf O Hf O Hf O Hf O O Hf O Hf O O Hf O O O O O O O Hf Hf O Nb O O O O W O O O O W O O W O O O W O Nb W O O O O O O W O O", "tags": "1010110000001111001011010011000100110011101000010101110010110100101101102112222212121122122122212121111111122221112221122112111222121212212112111111111111111111111111111111111", "positions_angstrom": [[10.198, 7.418, 10.67], [6.463, 9.793, 5.03], [8.451, 5.969, 11.965], [7.145, 3.904, 5.411], [5.979, 4.953, 12.249], [9.375, 0.757, 8.821], [5.062, 9.721, 5.868], [4.737, 3.018, 5.954], [2.286, 0.317, 5.948], [1.471, 7.931, 7.217], [6.609, 5.971, 8.303], [3.157, 4.156, 7.684], [2.163, 4.879, 11.246], [9.803, 5.89, 11.085], [1.287, 8.142, 8.79], [4.807, 2.871, 11.1], [5.326, 6.929, 7.929], [5.747, 4.28, 6.146], [3.335, 4.726, 12.27], [3.699, 2.698, 7.144], [0.477, 8.726, 10.05], [10.493, 7.672, 15.667], [3.79, 0.089, 5.312], [4.786, 3.88, 12.436], [8.681, 3.822, 5.979], [6.807, 9.943, 8.297], [9.985, 9.95, 9.596], [4.244, 9.008, 11.171], [4.597, 8.189, 5.758], [6.177, 4.528, 7.696], [0.676, 4.201, 8.323], [3.898, 2.181, 9.961], [8.748, 3.639, 7.599], [8.982, 10.395, 5.091], [0.673, 5.168, 11.769], [6.78, 5.828, 9.88], [1.889, 9.407, 6.659], [8.011, 6.479, 7.582], [9.838, 2.182, 9.484], [7.733, 0.685, 8.817], [2.135, 4.426, 8.839], [4.516, 2.015, 8.363], [0.258, 4.021, 15.434], [9.978, 0.842, 7.307], [9.97, 1.032, 5.691], [5.452, 10.163, 7.407], [8.366, 7.775, 5.268], [2.508, 3.315, 10.074], [2.732, 6.909, 6.964], [1.589, 9.3, 11.076], [0.962, 0.732, 5.084], [2.93, 0.012, 12.954], [3.263, 0.786, 10.416], [3.0, 10.012, 11.432], [9.45, 2.54, 5.332], [2.49, 1.681, 6.821], [6.327, 7.534, 11.76], [7.912, 9.303, 5.609], [5.867, 8.923, 11.092], [6.394, 9.015, 9.549], [9.066, 6.73, 6.323], [6.887, 6.048, 11.485], [4.341, 6.862, 6.619], [4.889, 5.607, 5.714], [2.689, 0.153, 14.556], [9.337, 5.275, 5.641], [9.725, 3.678, 8.87], [6.536, 10.174, 11.843], [0.046, 7.358, 6.653], [2.343, 5.693, 9.839], [9.39, 4.85, 9.914], [7.828, 9.237, 7.243], [9.502, 9.445, 23.43], [1.335, 4.245, 19.25], [0.899, 2.233, 17.558], [0.115, 0.696, 23.151], [6.833, 7.695, 24.521], [5.682, 2.445, 24.96], [4.242, 2.444, 23.441], [2.874, 9.437, 24.903], [9.24, 9.725, 21.173], [0.43, 5.946, 24.966], [6.589, 2.414, 21.146], [5.682, 5.949, 24.96], [8.669, 5.821, 15.262], [9.24, 2.376, 21.259], [6.834, 4.196, 24.526], [2.873, 5.94, 24.914], [6.703, 9.467, 21.058], [0.115, 4.194, 23.154], [9.499, 2.446, 23.433], [2.679, 7.692, 20.92], [2.837, 0.694, 22.955], [5.362, 4.194, 23.144], [2.874, 2.436, 24.919], [1.014, 6.854, 17.953], [9.501, 5.946, 23.429], [4.223, 4.228, 19.392], [0.43, 2.443, 24.97], [8.872, 2.85, 16.816], [6.462, 0.672, 19.165], [3.963, 9.452, 21.309], [8.939, 0.989, 18.985], [5.142, 2.388, 19.579], [10.446, 5.838, 19.497], [5.348, 2.329, 17.357], [10.276, 9.631, 19.34], [5.364, 7.692, 23.135], [4.245, 5.942, 23.44], [2.84, 7.682, 22.955], [8.121, 2.449, 24.898], [7.882, 7.63, 20.803], [6.952, 3.338, 18.92], [4.022, 5.954, 21.291], [1.582, 7.691, 24.54], [1.58, 4.19, 24.546], [8.09, 4.195, 22.941], [6.938, 0.941, 16.254], [5.197, 6.087, 19.409], [8.09, 0.7, 22.941], [6.831, 0.696, 24.524], [9.326, 4.146, 19.383], [2.524, 0.663, 20.847], [8.121, 9.446, 24.891], [2.683, 4.25, 20.803], [3.936, 2.448, 21.284], [7.79, 0.724, 20.857], [2.838, 4.183, 22.962], [0.431, 9.443, 24.967], [4.247, 9.442, 23.432], [6.744, 5.745, 20.676], [1.582, 0.692, 24.542], [1.501, 2.554, 21.105], [0.118, 7.696, 23.146], [7.889, 4.049, 20.796], [5.682, 9.445, 24.954], [8.122, 5.949, 24.893], [0.946, 0.741, 19.603], [8.092, 7.693, 22.939], [6.51, 7.777, 19.289], [9.189, 5.83, 21.301], [5.36, 0.696, 23.139], [0.163, 2.582, 19.571], [5.24, 9.448, 19.564], [1.426, 9.174, 20.63], [7.494, 1.848, 17.728], [3.198, 7.386, 16.589], [3.943, 7.716, 19.357], [9.158, 0.428, 12.901], [6.783, 3.731, 15.543], [8.823, 7.419, 16.607], [8.764, 3.288, 13.78], [7.694, 2.284, 11.341], [1.562, 1.353, 14.801], [2.111, 9.32, 15.239], [5.147, 7.732, 16.432], [1.466, 6.092, 20.875], [5.091, 9.244, 17.4], [1.537, 8.083, 16.689], [4.946, 7.894, 14.73], [1.312, 9.44, 17.79], [3.033, 3.425, 16.109], [8.559, 4.01, 15.324], [4.678, 3.203, 13.864], [5.403, 2.119, 15.435], [1.434, 2.788, 15.974], [7.134, 7.824, 16.167], [5.366, 6.144, 17.352], [3.913, 0.68, 19.396], [9.611, 7.726, 19.782], [6.555, 1.513, 13.961], [8.875, 6.212, 17.87], [7.595, 1.055, 12.542], [9.163, 8.902, 17.581], [4.059, 0.767, 15.211]]}, "structure_after_r2SCAN": {"cell_angstrom": [10.5, 10.5, 30.0], "elements": "O O O O O Si Si O Si Si Si O Si Si O O O Si O Si Si O O Si Si Si O O O O O Si O O O O O O O O Si O O O Si O O O O O O O O Si O O O Si Si O Si Si Si O Si O Si O O O O O Hf O O O Hf O Hf O O O O O O O Hf O O O Hf Hf O O O O Hf O O O O O O Hf Hf O Hf O Hf O O Hf O O Hf Hf O O Hf O Hf O Hf O Hf O Hf O O Hf O Hf O O Hf O O O O O O O Hf Hf O Nb O O O O W O O O O W O O W O O O W O Nb W O O O O O O W O O", "tags": "1010110000001111001011010011000100110011101000010101110010110100101101102112222212121122122122212121111111122221112221122112111222121212212112111111111111111111111111111111111", "positions_angstrom": [[10.236, 7.424, 10.672], [6.463, 9.793, 5.03], [8.472, 6.012, 11.948], [7.145, 3.904, 5.411], [5.978, 5.02, 12.19], [9.397, 0.75, 8.827], [5.062, 9.721, 5.868], [4.737, 3.018, 5.954], [2.286, 0.317, 5.948], [1.471, 7.931, 7.217], [6.609, 5.971, 8.303], [3.157, 4.156, 7.684], [2.176, 4.855, 11.241], [9.826, 5.898, 11.082], [1.309, 8.137, 8.79], [4.804, 2.895, 11.046], [5.326, 6.929, 7.929], [5.747, 4.28, 6.146], [3.351, 4.713, 12.26], [3.699, 2.698, 7.144], [0.512, 8.73, 10.058], [10.884, 7.736, 15.429], [3.79, 0.089, 5.312], [4.828, 3.912, 12.371], [8.681, 3.822, 5.979], [6.807, 9.943, 8.297], [10.021, 9.938, 9.564], [4.259, 9.01, 11.125], [4.597, 8.189, 5.758], [6.177, 4.528, 7.696], [0.676, 4.201, 8.323], [3.891, 2.184, 9.94], [8.748, 3.639, 7.599], [8.982, 10.395, 5.091], [0.69, 5.165, 11.748], [6.8, 5.869, 9.869], [1.889, 9.407, 6.659], [8.011, 6.479, 7.582], [9.858, 2.18, 9.476], [7.752, 0.669, 8.825], [2.133, 4.424, 8.839], [4.516, 2.015, 8.363], [0.415, 4.31, 15.124], [9.978, 0.842, 7.307], [9.97, 1.032, 5.691], [5.452, 10.163, 7.407], [8.366, 7.775, 5.268], [2.489, 3.307, 10.072], [2.732, 6.909, 6.964], [1.624, 9.316, 11.076], [0.962, 0.732, 5.084], [3.079, 0.181, 12.846], [3.268, 0.772, 10.315], [3.038, 10.043, 11.386], [9.45, 2.54, 5.332], [2.49, 1.681, 6.821], [6.392, 7.604, 11.749], [7.912, 9.303, 5.609], [5.877, 8.956, 11.058], [6.401, 8.985, 9.514], [9.066, 6.73, 6.323], [6.917, 6.107, 11.468], [4.341, 6.862, 6.619], [4.889, 5.607, 5.714], [2.922, 0.401, 14.45], [9.337, 5.275, 5.641], [9.722, 3.678, 8.878], [6.503, 10.288, 11.704], [0.046, 7.358, 6.653], [2.373, 5.682, 9.839], [9.398, 4.87, 9.901], [7.828, 9.237, 7.243], [9.813, 9.723, 23.195], [1.671, 4.495, 19.068], [1.081, 2.59, 17.343], [0.426, 0.973, 22.916], [7.145, 7.972, 24.286], [5.993, 2.723, 24.726], [4.554, 2.721, 23.206], [3.185, 9.714, 24.668], [9.556, 9.978, 20.924], [0.741, 6.223, 24.732], [6.915, 2.694, 20.898], [5.994, 6.226, 24.726], [8.841, 6.058, 14.98], [9.557, 2.643, 21.029], [7.146, 4.474, 24.292], [3.184, 6.218, 24.68], [7.016, 9.734, 20.844], [0.427, 4.471, 22.919], [9.811, 2.723, 23.198], [3.005, 7.965, 20.689], [3.148, 0.971, 22.721], [5.674, 4.471, 22.91], [3.185, 2.713, 24.684], [1.394, 6.993, 17.743], [9.812, 6.223, 23.194], [4.57, 4.506, 19.157], [0.742, 2.72, 24.735], [9.12, 3.099, 16.485], [6.788, 0.936, 18.953], [4.283, 9.725, 21.072], [9.28, 1.248, 18.756], [5.459, 2.651, 19.33], [10.784, 6.094, 19.276], [5.577, 2.575, 17.124], [10.655, 9.884, 19.111], [5.675, 7.969, 22.9], [4.556, 6.219, 23.205], [3.151, 7.959, 22.72], [8.432, 2.727, 24.664], [8.223, 7.911, 20.56], [7.297, 3.578, 18.653], [4.345, 6.237, 21.051], [1.894, 7.968, 24.305], [1.892, 4.468, 24.311], [8.401, 4.473, 22.707], [7.256, 1.122, 16.135], [5.525, 6.368, 19.141], [8.401, 0.977, 22.706], [7.142, 0.974, 24.289], [9.652, 4.41, 19.146], [2.855, 0.931, 20.617], [8.433, 9.724, 24.656], [3.029, 4.521, 20.58], [4.268, 2.723, 21.039], [8.102, 0.982, 20.645], [3.149, 4.461, 22.727], [0.743, 9.721, 24.733], [4.558, 9.719, 23.198], [7.072, 6.01, 20.399], [1.894, 0.969, 24.307], [1.838, 2.806, 20.912], [0.429, 7.974, 22.911], [8.209, 4.327, 20.562], [5.994, 9.723, 24.719], [8.433, 6.227, 24.658], [1.305, 1.017, 19.33], [8.404, 7.971, 22.704], [6.866, 8.064, 19.046], [9.5, 6.114, 21.062], [5.672, 0.973, 22.904], [0.498, 2.848, 19.401], [5.567, 9.719, 19.338], [1.741, 9.461, 20.45], [7.897, 2.092, 17.548], [3.583, 7.676, 16.376], [4.277, 7.988, 19.124], [9.28, 0.58, 12.312], [7.01, 3.882, 15.218], [9.209, 7.661, 16.32], [9.015, 3.563, 13.426], [7.577, 2.473, 11.1], [1.883, 1.675, 14.643], [2.289, 9.593, 15.115], [5.581, 8.053, 16.181], [1.789, 6.375, 20.649], [5.438, 9.537, 17.176], [1.914, 8.259, 16.516], [5.247, 8.25, 14.505], [1.761, 9.561, 17.703], [3.102, 3.966, 15.957], [8.777, 4.247, 14.984], [4.827, 3.186, 13.764], [5.734, 2.214, 15.294], [1.617, 3.147, 15.762], [7.506, 8.156, 15.88], [5.736, 6.447, 17.099], [4.242, 0.951, 19.166], [9.947, 7.994, 19.517], [6.922, 1.599, 13.808], [9.237, 6.478, 17.592], [7.663, 1.172, 12.228], [9.605, 9.142, 17.268], [4.337, 0.902, 15.086]]}, "run_times": ["melt and quench of 2 cells with the learned potential PET-MAD, 64 runs (175 atoms): 2,221 to 6,387 s each on 4 vCPUs (AMD EPYC, Intel Xeon).", "r²SCAN relaxation, 128 runs (175 atoms): 112 to 1,471 s each on 16 vCPUs (AMD EPYC, Intel Xeon).", "HSE06 single point, 4 runs (175 atoms): 628 to 1,194 s each on 16 vCPUs (AMD EPYC, Intel Xeon)."]}